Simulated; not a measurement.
{"formula": "AgCu2NbSe4", "space_group": "P-42m", "property": "point defect", "of": {"defect": "F on Se's site"}, "method": {"name": "r²SCAN+rVV10 supercell at one k-point, searched from several starting structures in PBEsol, corrected for its size, and set against HSE06's band edges", "program": "VASP 6.6.1, with our DFT code for the band edges and the permittivity, and pydefect 0.10.1 for the correction"}, "notes": ["Charges from +1 to −1 were calculated, in a supercell of 48 atoms whose images lie 10.0 Å apart. There, at one mean-value k-point, away from Γ, VASP relaxed twelve defect structures with PBEsol, and then, with r²SCAN+rVV10, the best at each charge that the defect held. A relaxation stops, often at its first step in the second functional, once it is predicted to gain under 4 meV more in the first or 8 meV in the second, and that gain is counted. One that runs out of steps may have up to 50 meV left. The size correction (after Kumagai and Oba) uses a static permittivity of 6.4 to 7.2 by axis.", "F₂ is taken as no richer than at 1000 K and 1 bar, and all else is at 0 K.", "Only the nearest neighbours are listed, so longer bonds may be left out.", "The remaining notes are on the crystal's structure and ground state.", "r²SCAN+rVV10 puts Cu's and Ag's filled d levels too high, so such a compound's gap is typically 0.6 to 1.1 eV too narrow, and can close."], "caution": "Some of these results are doubtful; see the notes after them.", "values": {"host_band_gap_eV": 2.02, "stable_charges": [1, 0, -1], "transition_levels": [{"charges": "+1/0", "above_valence_band_eV": 1.28, "below_conduction_band_eV": 0.74, "kind": "electron localised at the defect"}, {"charges": "0/-1", "above_valence_band_eV": null, "below_conduction_band_eV": null}], "formation_energy_with_fermi_level_at_valence_band_top_eV": {"+1": 1.49, "0": 2.77, "-1": 4.67}, "formation_energy_with_fermi_level_in_mid_gap_eV": 2.49, "growth_for_these_energies": {"favours_the_defect": "most", "chemical_potentials_from_elements_at_0_K_eV": {"F": -3.53, "Se": -0.25}, "in_equilibrium_with": ["solid Ag₂Se from the Materials Project", "solid NbSe₂ from the Materials Project", "solid Cu₃NbSe₄ from the Materials Project", "solid NbF₅ from the Materials Project"]}, "unpaired_electrons": {"+1": 0, "0": 1, "-1": 0}, "capture_of_a_carrier": {"charge_before": 0, "captures": "hole", "zero_phonon_line_eV": 1.28, "relaxation_energy_eV": 0.24, "mean_phonon_energy_meV": 23, "huang_rhys_factor": 10.4, "classical_barrier_to_nonradiative_capture_eV": 1.1, "emission_peak_if_radiative_eV": 1.04, "emission_width_at_300_K_eV": 0.27}}, "structure": {"cell": {"a": 5.649, "c": 6.034}, "sites": [["Ag", "1a", 0, 0, 0], ["Cu", "2f", 0.5, 0, 0.5], ["Nb", "1c", 0, 0, 0.5], ["Se", "4n", 0.2566, 0.2566, 0.274]], "relaxed_in": "r²SCAN+rVV10", "starting_structure": "a calculated one, made by putting other elements into a structure from the Materials Project or the Crystallography Open Database and relaxing it with the learned potential PET-OMat"}, "ground_state": {"method": "r²SCAN+rVV10", "program": "our DFT code", "energy_above_hull_meV_per_atom": 0, "magnetic_order": "none"}, "notes_on_the_results": {"notes": ["Aligned by the mean electrostatic potential, HSE06's valence-band top lies 0.42 eV below r²SCAN+rVV10's, and its conduction-band bottom 0.21 eV above r²SCAN+rVV10's, whose gap is 1.40 eV with the supercell's settings. Unless it is said below, a deep level stays put while those edges move, so its depth changes by that edge's shift.", "At the level (+1/0) the electron is localised on a single Nb (one with 1 F and 3 Se neighbours). Its energy is taken from the orbital that it fills, in the distorted cell with that orbital empty, since r²SCAN would spread it out, and moves with the conduction-band bottom from r²SCAN to HSE06. The level (0/−1) isn't settled, since if the localised electron comes out too deep, it comes out too near the conduction band. The crossing (+1/−1) doesn't depend on that, and lies 1.59 eV above the valence-band top.", "At a charge of +1, it has 1 Nb at 1.94 Å, where Se had 2 Cu at 2.42 Å, 1 Nb at 2.46 Å and 1 Ag at 2.63 Å (of which 1 Ag is now 2.96 Å away and 2 Cu are now 2.64 to 2.71 Å away), and lies 0.6 Å off the site. At a charge of −1, it has 1 Nb at 2.07 Å, 1 Cu at 2.19 Å and 1 Ag at 2.59 Å, where Se had 2 Cu at 2.42 Å, 1 Nb at 2.46 Å and 1 Ag at 2.63 Å (of which 1 Cu is now 3.15 Å away), and lies 1.1 Å off the site. At a charge of 0 the defect has the localised electron. 55% of its orbital is on one Nb, with 7% on one Cu nearby. The Nb's bond to F, of 1.94 Å, lengthens by 0.04 Å, and its 3 bonds to Se, of 2.46 Å, lengthen by 0.05 Å.", "At a charge of 0 the defect can capture a hole from the valence-band top, which frees 1.28 eV. The atoms then move, by 3.1 amu^½ Å in mass-weighted distance, and give 0.24 eV to phonons, so the emission peaks at 1.04 eV. By the forces that set off that motion, the phonons' mean energy is 23 meV, and so the Huang–Rhys factor is 10. That makes the band 0.18 eV wide at half its height in the cold, and 0.27 eV at 300 K. The two states' parabolas cross 1.1 eV up, which is the classical barrier to capture without light. Any error in HSE06's gap passes into these energies. Stiff modes rule the phonons' mean energy, so the Huang–Rhys factor is a lower bound. In our tests in GaN, this method's emission peaks were 0.15 to 0.9 eV too low.", "These numbers aren't settled, and are only for information. Counted from the valence-band top, the runs put the level (0/−1) at 1.91 eV."], "on_the_method": {"known_error": "Twenty donors' levels were 0.15 eV from measured ones on average, but the seven deeper than 0.1 eV were 0.4 off and the worst 1.4; formation energies were 0.5 eV off for Schottky and Frenkel pairs, nearly all in halides, and a like calculation of neutral oxygen vacancies was 0.8 eV off."}}, "run_times": {"this_property": ["Our DFT code, r²SCAN single point, 2 runs (8 atoms): 7 s (48 k-points) and 19 s (192 k-points) on 4 vCPUs (AMD EPYC).", "Our DFT code, r²SCAN single point with band energies, 2 runs (8 atoms, 48 k-points): 14 s (bands at 20 k-points) and 38 s (bands at 41 k-points) on 4 vCPUs.", "Our DFT code, HSE06 single point with band energies (8 atoms, 5×5×5 k-mesh, bands at 7 k-points): 2.3 min on 16 vCPUs (Intel Xeon).", "Our DFT code, r²SCAN single point with band energies (8 atoms, 5×5×5 k-mesh, bands at 4 k-points): 8 s on 4 vCPUs (AMD EPYC).", "Our DFT code, r²SCAN DFPT Γ-point phonons, permittivity and Born charges with their ground state (8 atoms, 5×5×5 k-mesh, further k-points of its own for the field's response): 36 s on 16 vCPUs (Intel Xeon).", "pydefect, finite-size charge corrections, 19 runs: 2 to 3 s each on 4 vCPUs (AMD EPYC), summing to 39 s.", "Its runs, timed or not, include those on the perfect crystal, and any on an element, but not those behind its hull of competing phases."]}}